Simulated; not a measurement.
{"formula": "CaCO3", "space_group": "Pnma", "property": "the electronic and static permittivities, Born charges and optical vibrations at Γ", "method": {"name": "the dielectric response, starting from the crystal as relaxed in PBE+D3", "program": "our DFT code", "run_in": "PBE+D3", "as_run": ["Our DFT code calculated the response to a field and the vibrations at Γ by perturbation theory in PBE+D3, for the relaxed crystal."], "by_quantity": ["birefringence: PBE+D3, of the electrons alone, at long wavelengths; in size", "refractive index: PBE+D3, of the electrons alone, at long wavelengths"], "in_general": "Perturbation theory gives the electronic permittivity and, except in most magnets, the Born charges. Where it can't take the ground state's functional, another stands in. Harmonic vibrations give the ions' part. Against measurements, r²SCAN's electronic permittivity was typically 5% off (HSE06's 2%), at worst 31% high or 66% low, and the top frequency 3%. Across 120 crystals, r²SCAN's static permittivity was typically 4% off below 20, and 21% above. Our DFT code gives the electrons' response and force constants. A repeat uses VASP. Our own scripts take slopes where runs give only forces or Berry phases, impose symmetry and sum rules, find the modes, and apply Gonze and Lee's formulas."}, "notes": ["Our DFT code calculated the response to a field and the vibrations at Γ by perturbation theory in PBE+D3, for the relaxed crystal."], "values": {"electronic_permittivity": 2.9, "static_permittivity": 10.5, "refractive_index": 1.702, "birefringence": 0.176, "lowest_optical_vibration_at_Γ_in_cm⁻¹": 78, "highest_vibration_at_Γ_without_the_longitudinal_shift_in_cm⁻¹": 1548, "highest_vibration_at_Γ_with_the_longitudinal_shift_in_cm⁻¹": 1558}, "structure": {"cell": {"a": 5.726, "b": 4.974, "c": 7.95}, "sites": [["Ca", "4c", 0.2403, 0.25, 0.085], ["C", "4c", 0.086, 0.25, 0.7372], ["O", "4c", 0.0966, 0.25, 0.5756], ["O", "8d", 0.0883, 0.0253, 0.8196]], "relaxed_in": "PBE+D3", "starting_structure": "a measured one from the Crystallography Open Database"}, "notes_on_the_results": {"notes": ["Electronic permittivity ε∞, with the ions held: 2.50 along a, 3.09 along b and 3.09 along c, with a mean of 2.90. Well below the gap and above the vibrations, the mean gives a refractive index of 1.702, and the birefringence is 0.176.", "Born charges in e, as means over directions: Ca +2.52, C +2.00 (principal values +0.38, +2.77 and +2.85), O1 −1.48 (principal values −2.31, −1.23 and −0.90), O2 −1.52 (principal values −2.35, −1.30 and −0.90).", "Static permittivity, with the ions free and the cell held: 7.55 along a, 14.9 along b and 9.09 along c, with a mean of 10.5. Of the 7.61 that the ions add to the mean, 2.11 comes from the vibration at 202 cm⁻¹ (kinetic energy 51% Ca and 44% O), 1.64 from that at 78 cm⁻¹ (91% O) and 1.51 from that at 200 cm⁻¹ (58% Ca and 33% O). The polar vibrations' mean frequency, weighted by what each adds and taken over inverse squares, is 138 cm⁻¹.", "Optical vibrations at Γ, without the longitudinal shift, run from 78 to 1548 cm⁻¹, and number 57. The lowest one's kinetic energy is 91% O, and the highest one's 71% C and 29% O. With the field that a long polar wave brings, the highest frequency in any direction is 1558 cm⁻¹."]}, "run_times": {"this_calculation": ["Our DFT code, PBE+D3 DFPT Γ-point phonons, permittivity and Born charges with their ground state (20 atoms, 54 k-points): 58 s on 16 vCPUs (AMD EPYC)."]}}